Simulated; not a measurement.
{"formula": "Ca2YFe3Sn2O12", "space_group": "P1", "property": "magnetic ground state among collinear orders", "method": {"name": "r²SCAN+U (U = 2.5 eV on Fe)", "program": "dft", "known_error": "On oxides and halides with a U in our tests, it told rightly whether a magnet has a net moment or is an antiferromagnet in 158 of 184, missed measured ordered moments by 0.3 μB on average, and gave an order to 10 of 11 that really have none. Its competing phases and elements may have used any of our builds. Put on one zero, their energies agreed within 0.13 meV per atom in nine of ten, but about one magnetic run in fifty ended in another state."}, "notes": ["The moments are spins alone, and a site's is that within a sphere whose radius is about 0.4 of its atom's shortest bond.", "A label such as Fe1 counts that element's sites, in the structure's order.", "The values with spin–orbit coupling rest on a further run, with no atom moved and the spins started along c. All the others leave it out.", "In our tests on oxides, the gap in r²SCAN with a U missed measured ones by 0.5 eV on average, and was about as often too wide as too narrow."], "caution": "Some of these results are doubtful; see the notes after them.", "values": {"magnetic_order": "ferrimagnetic", "kind_of_order_is_decided_in_this_method": true, "net_moment_μB_per_formula_unit": 0.0, "site_moments_μB": {"Fe1": 3.76, "Fe2": 3.76, "Fe3": -3.74, "Fe4": -3.74, "Fe5": 3.99, "Fe6": -3.76, "Fe7": -3.75, "Fe8": -3.76, "Fe9": -3.75, "Fe10": 3.76, "Fe11": 3.77, "Fe12": 3.76, "O2": -0.15, "O3": 0.15, "O4": -0.14, "O5": 0.14, "O6": -0.09, "O7": 0.15, "O8": 0.14, "O9": 0.06, "O10": -0.15, "O11": 0.16, "O12": -0.13, "O14": -0.13, "O15": -0.14, "O16": -0.09, "O17": -0.09, "O19": -0.13, "O20": -0.14, "O21": -0.14, "O22": -0.15, "O23": -0.16, "O24": -0.08, "O25": 0.15, "O26": 0.15, "O27": -0.17, "O28": -0.08, "O29": -0.13, "O30": -0.15, "O31": -0.14, "O32": -0.13, "O33": 0.14, "O34": 0.16, "O35": -0.14, "O36": -0.14, "O37": 0.13, "O38": 0.14, "O39": 0.14, "O40": 0.16, "O41": 0.15, "O42": 0.15, "O43": 0.14, "O44": 0.14, "O45": 0.15, "O46": -0.15, "O47": 0.16, "O48": 0.16}, "with_spin_orbit": {"sizes_of_spin_moments_μB": {"Fe": {"from": 3.74, "to": 3.98}, "O": {"from": 0.0, "to": 0.17}}}, "without_it_on_the_same_k_points": {"sizes_of_spin_moments_μB": {"Fe": {"from": 3.74, "to": 3.98}, "O": {"from": 0.0, "to": 0.17}}}, "list_of_orders": [{"order": "the ground state's order (spins opposed in all of the Fe5–Fe6 pairs at 3.47 Å, all of the Fe1–Fe9 pairs at 3.84 Å, all of the Fe10–Fe8 pairs at 3.85 Å, none of the Fe11–Fe2 pairs at 3.86 Å, none of the Fe1–Fe2 pairs at 3.86 Å and none of the Fe1–Fe12 pairs at 3.86 Å)", "energy_meV_per_magnetic_atom": -47}, {"order": "spins opposed in all of the Fe5–Fe6 pairs at 3.47 Å, all of the Fe1–Fe9 pairs at 3.84 Å, all of the Fe10–Fe8 pairs at 3.85 Å, all of the Fe11–Fe2 pairs at 3.86 Å, all of the Fe1–Fe2 pairs at 3.86 Å and all of the Fe1–Fe12 pairs at 3.86 Å", "energy_meV_per_magnetic_atom": -46}, {"order": "spins opposed in all of the Fe5–Fe6 pairs at 3.47 Å, none of the Fe1–Fe9 pairs at 3.84 Å, all of the Fe10–Fe8 pairs at 3.85 Å, all of the Fe11–Fe2 pairs at 3.86 Å, none of the Fe1–Fe2 pairs at 3.86 Å and none of the Fe1–Fe12 pairs at 3.86 Å", "energy_meV_per_magnetic_atom": -46}, {"order": "parallel spins", "energy_meV_per_magnetic_atom": 0}]}, "measured": ["Measured on YCa2Fe3Sn2O12 (garnet, Ia-3d): saturation moment per atom 0.0125 μB (saturation moment per formula unit at 0 K)."], "structure": {"cell": {"a": 10.925, "b": 10.957, "c": 10.96, "alpha": 109.55, "beta": 109.46, "gamma": 109.29}, "sites": [["Ca", "1a", 0, 0, 0], ["Ca", "1a", -0.002, 0.8758, 0.6189], ["Ca", "1a", 0.1211, 0.5065, 0.8696], ["Ca", "1a", 0.2463, 0.7541, 0.4966], ["Ca", "1a", 0.2483, 0.3784, 0.3708], ["Ca", "1a", 0.5038, 0.5094, 0.9942], ["Ca", "1a", 0.6241, 0.2567, 0.1229], ["Ca", "1a", 0.7496, 0.3835, 0.8741], ["Y", "1a", 0.1294, 0.0085, 0.3712], ["Y", "1a", 0.4947, 0.8836, 0.1221], ["Y", "1a", 0.6224, 0.7537, 0.621], ["Y", "1a", 0.742, 0.2578, 0.4937], ["Fe", "1a", -0.0011, 0.5065, 0.4953], ["Fe", "1a", 0.1224, 0.257, 0.6206], ["Fe", "1a", 0.1239, 0.7579, 0.1207], ["Fe", "1a", 0.2485, 0.8841, 0.8733], ["Fe", "1a", 0.3754, 0.1289, 0.2509], ["Fe", "1a", 0.4952, 0.0026, 0.4915], ["Fe", "1a", 0.4969, 0.3765, 0.6172], ["Fe", "1a", 0.6221, 0.0047, 0.873], ["Fe", "1a", 0.6236, 0.5002, 0.3716], ["Fe", "1a", 0.7476, 0.7568, 0.9975], ["Fe", "1a", 0.7509, 0.8831, 0.3738], ["Fe", "1a", 0.9975, 0.3804, 0.1207], ["Sn", "1a", 0.2502, 0.2569, 0.001], ["Sn", "1a", 0.3734, 0.629, 0.7461], ["Sn", "1a", 0.3751, 0.6358, 0.2499], ["Sn", "1a", 0.3763, 0.1299, 0.7431], ["Sn", "1a", 0.8686, 0.1291, 0.7426], ["Sn", "1a", 0.8724, 0.6313, 0.2463], ["Sn", "1a", 0.8728, 0.1295, 0.2448], ["Sn", "1a", 0.8726, 0.6308, 0.7481], ["O", "1a", 0.049, 0.1004, 0.8376], ["O", "1a", 0.0513, 0.8339, 0.8296], ["O", "1a", 0.0765, 0.2052, 0.4226], ["O", "1a", 0.0772, 0.7586, 0.272], ["O", "1a", 0.1719, 0.1081, 0.6215], ["O", "1a", 0.1744, 0.9546, 0.1733], ["O", "1a", 0.1938, 0.5469, 0.5429], ["O", "1a", 0.194, 0.5337, 0.2683], ["O", "1a", 0.2526, 0.2128, 0.1577], ["O", "1a", 0.2544, 0.9299, 0.7241], ["O", "1a", 0.2755, 0.4506, 0.7704], ["O", "1a", 0.2836, 0.7219, 0.1277], ["O", "1a", 0.2948, 0.4587, 0.0422], ["O", "1a", 0.2972, 0.7337, 0.8735], ["O", "1a", 0.3423, 0.0063, 0.5334], ["O", "1a", 0.3468, 0.2206, 0.4263], ["O", "1a", 0.3936, 0.0297, 0.071], ["O", "1a", 0.4053, 0.2546, 0.9519], ["O", "1a", 0.4621, 0.5371, 0.6249], ["O", "1a", 0.4618, 0.8116, 0.4588], ["O", "1a", 0.4749, 0.5536, 0.3709], ["O", "1a", 0.475, 0.8072, 0.7209], ["O", "1a", 0.496, 0.3345, 0.7696], ["O", "1a", 0.4992, 0.0472, 0.3417], ["O", "1a", 0.553, 0.72, 0.9565], ["O", "1a", 0.5528, 0.7372, 0.2233], ["O", "1a", 0.5792, 0.1538, 0.866], ["O", "1a", 0.5786, 0.3071, 0.334], ["O", "1a", 0.6632, 0.0422, 0.0676], ["O", "1a", 0.6682, 0.5115, 0.224], ["O", "1a", 0.6914, 0.1557, 0.6406], ["O", "1a", 0.6942, 0.4209, 0.6579], ["O", "1a", 0.7455, 0.0339, 0.327], ["O", "1a", 0.7521, 0.6079, 0.0421], ["O", "1a", 0.7687, 0.0015, 0.8195], ["O", "1a", 0.7699, 0.6551, 0.5692], ["O", "1a", 0.7833, 0.7513, 0.8392], ["O", "1a", 0.7856, 0.9207, 0.5662], ["O", "1a", 0.8474, 0.307, 0.3488], ["O", "1a", 0.8494, 0.4276, 0.127], ["O", "1a", 0.903, 0.8418, 0.3684], ["O", "1a", 0.9025, 0.9501, 0.1542], ["O", "1a", 0.9492, 0.5038, 0.6438], ["O", "1a", 0.957, 0.3311, 0.9242], ["O", "1a", 0.9622, 0.248, 0.6547], ["O", "1a", 0.9705, 0.607, 0.9266], ["O", "1a", 0.9909, 0.2252, 0.161], ["O", "1a", 0.9934, 0.6558, 0.4509]], "relaxed_in": "r²SCAN+U (U = 2.5 eV on Fe)", "starting_structure": "a calculated one from the Materials Project"}, "ground_state": {"method": "r²SCAN+U", "program": "dft", "energy_above_hull_meV_per_atom": 0}, "notes_on_the_results": {"notes": ["By their coarse meshes of k-points, the list's energies can be several meV off.", "Spins are opposed in all of the Fe5–Fe6 pairs at 3.45 Å and in all of the Fe5–Fe7 pairs at 3.47 Å.", "This is the lowest state found from 49 collinear starts. The list's distances and energies, per Fe, are from rougher runs with fewer k-points, on the structure relaxed from parallel spins. With the two compared states relaxed and with the full k-points, this state lies 49 meV per Fe below parallel spins. The list leaves out further states, from −46 up."]}}